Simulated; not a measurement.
{"formula": "Na2Sc2HfSe6", "space_group": "C2/m", "property": "effective masses", "method": {"name": "r²SCAN+rVV10 without spin–orbit coupling or phonons, as the bare bands' conductivity masses, averaged over each edge's carriers at 300 K", "program": "The DFT code and BoltzTraP2 26.3.1", "known_error": "In our tests against HSE06 with spin–orbit coupling, r²SCAN's mean masses were 8% off for the electrons of 12 semiconductors and 13% off for the holes of nine, which were mostly too light."}, "notes": ["A carrier's mass is the harmonic mean over directions.", "The distance to the next band is the least at one k-point, among the states within 0.1 eV of the edge.", "Coordinates of k are in the reciprocal axes of the conventional cell.", "The remaining notes are on the crystal's structure and ground state.", "The gap in r²SCAN+rVV10 is typically 20 to 30% too narrow, by our tests.", "With spin–orbit coupling a gap in r²SCAN+rVV10 is usually too narrow, so it needn't be nearer the real one than the gap without."], "values": {"electron_mass_mₑ": 0.65, "electron_masses_by_direction_mₑ": {"at 2° from a": 0.48, "along b": 0.56, "at 2° from the normal to the ab plane": 1.3}, "electron_density_of_states_mass_mₑ": 1.8, "effective_density_of_conduction_states_at_300_K_per_cm3": 6e+19, "conduction_bottom_at": "zone-boundary point k = (0.5, 0.5, −0.5)", "distance_to_the_next_conduction_band_eV": 0.22, "hole_mass_mₑ": 0.53, "hole_masses_by_direction_mₑ": {"along a": 0.36, "along b": 0.36, "normal to the ab plane": 6.9}, "hole_density_of_states_mass_mₑ": 1.3, "effective_density_of_valence_states_at_300_K_per_cm3": 3.7e+19, "valence_top_at": "Γ", "distance_to_the_next_valence_band_eV": 0.0}, "structure": {"cell": {"a": 6.681, "b": 11.554, "c": 7.266, "beta": 108}, "sites": [["Na", "4g", 0, 0.1678, 0], ["Sc", "4h", 0, 0.3329, 0.5], ["Hf", "2c", 0, 0, 0.5], ["Se", "4i", 0.2563, 0, 0.2801], ["Se", "8j", 0.2395, 0.164, 0.7208]], "relaxed_in": "r²SCAN+rVV10", "starting_structure": "a calculated one from the Alexandria database"}, "ground_state": {"method": "r²SCAN+rVV10", "program": "dft", "energy_above_hull_meV_per_atom": 5, "magnetic_order": "none"}, "notes_on_the_results": {"notes": ["Two bands meet at the valence top, to within 5 meV."]}, "run_times": {"this_property": ["r²SCAN+rVV10 single point with band energies, 6 runs (11 atoms, 32 k-points): from 8 s (bands at 63 k-points) to 20 s (bands at 320 k-points) on 16 vCPUs (AMD EPYC), summing to 80 s.", "BoltzTraP2, band interpolation and Boltzmann transport (11 atoms, 6 bands, 714 irreducible k-points): 25 s on 4 vCPUs (Intel Xeon).", "Together these used 23 vCPU-minutes."]}}